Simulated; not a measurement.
{"material": "amorphous P₀.₉Hf₀.₁O₂.₄₅ on 4H-SiC", "family": "amorphous insulators on GaN and silicon carbide", "design": {"channel": "4H-SiC", "host": "P", "guest": "Hf", "share": 0.1, "nitrogen": 0}, "what": "one periodic stack of amorphous P₀.₉Hf₀.₁O₂.₄₅ and 4H-SiC(0001), with two interfaces", "formula": "Hf3C120H24O83P26Si120", "method": "Quenched from the melt with the learned potential PET-MAD, and partly relaxed in r²SCAN with the channel's inner planes held. The barriers use this stack's line-up, HSE06 edges for the channel, and dielectric-dependent PBE0 edges for the vibrating glass. The channel is two mirrored halves, whose backs are capped with hydrogen and face each other across a gap.", "check_against_measurements": {"summary": "Barriers for holes were compared with 18 photoemission values from three groups, mostly of simple oxides on GaN. A change of insulator within one group's values was 0.63 eV off, against 1.03 eV for predicting no change, but among the metal oxides alone it was hardly better than predicting no change. Barriers for electrons failed the same check (1.6 eV off, no better than no change), and oxynitrides, the interface's own dipole and the other properties are unchecked.", "properties": {"barrier for holes": {"bar": "missed, with an error in a change of 0.63 eV, where 0.5 was allowed and predicting no change gives 1.03", "least_change_taken_as_resolved": "0.65 eV"}}, "failed": {"barrier for electrons": "an error in a change of 1.63 eV, against a bar of 0.50 and 1.60 for predicting no change"}}, "known_limit": "Against 12 measured cases on GaN and SiC, ten of this method's conduction edges were within about 0.8 eV, as often high as low. MgO's was about 3 eV too low, and that of an oxide of Al and Ti 1.5 eV too high. So a change in the barrier for electrons between insulators was no better than predicting none.", "caveats": ["By our own rule, a cell is partly crystallised if its cations' strongest Bragg peak is over half a perfect crystal's. Glassy ones have 0.15 to 0.4 of it, and some lie between.", "The hybrid's gaps of these glasses can miss those of real films by about 2 eV either way. Silica's is 9.9 eV against a measured 8.9 (Afanas'ev and Stesmans, 2000), and MgO's barriers on GaN are 2.3 eV for holes and 0.1 for electrons, against a measured 1.2 and 2.8 (Supardan and colleagues, 2019)."], "quench_ps": 13.8, "partly_crystallised": false, "strongest_bragg_peak_of_the_cations": 0.286, "barriers_ev": {"electrons": 5.875, "holes": 0.145}, "r2scan_gap_at_one_k_point_ev": 0.098, "largest_force_left_ev_angstrom": 0.233, "structure_from_learned_potential": {"lattice_angstrom": [[9.228, 5.328, 0.0], [-9.228, 5.328, 0.0], [0.0, 0.0, 47.36]], "sites_fractional": [["Si", 0.9994, 0.5048, 0.5785], ["Si", 0.1627, 0.8313, 0.5783], ["Si", 0.9984, 0.0031, 0.578], ["Si", 0.1635, 0.3318, 0.5791], ["Si", 0.3351, 0.6753, 0.5777], ["Si", 0.3339, 0.169, 0.5781], ["Si", 0.5065, 0.5055, 0.576], ["Si", 0.6616, 0.8356, 0.5773], ["Si", 0.5011, 0.998, 0.5774], ["Si", 0.659, 0.3285, 0.5796], ["Si", 0.8364, 0.6692, 0.5782], ["Si", 0.8371, 0.168, 0.5786], ["C", 0.1658, 0.6677, 0.5647], ["C", 0.3326, 0.0003, 0.5667], ["C", 0.1679, 0.1682, 0.5654], ["C", 0.3333, 0.5023, 0.5676], ["C", 0.4991, 0.835, 0.5628], ["C", 0.4989, 0.3331, 0.5648], ["C", 0.6716, 0.6736, 0.5647], ["C", 0.8316, 0.0007, 0.565], ["C", 0.6682, 0.168, 0.5666], ["C", 0.8273, 0.4964, 0.5663], ["C", 0.0003, 0.837, 0.5652], ["C", 0.0005, 0.3374, 0.5658], ["Si", 0.1666, 0.6668, 0.5251], ["Si", 0.3327, 0.9995, 0.5256], ["Si", 0.167, 0.1668, 0.5253], ["Si", 0.3327, 0.5002, 0.5258], ["Si", 0.4998, 0.8337, 0.5242], ["Si", 0.5001, 0.333, 0.5249], ["Si", 0.6683, 0.6686, 0.5249], ["Si", 0.8327, 0.9998, 0.5252], ["Si", 0.6675, 0.1673, 0.5256], ["Si", 0.8316, 0.4986, 0.5257], ["Si", 0.9999, 0.8342, 0.5253], ["Si", 0.0001, 0.3343, 0.5255], ["C", 0.1667, 0.5, 0.5123], ["C", 0.3333, 0.8333, 0.5123], ["C", 0.1667, 1.0, 0.5123], ["C", 0.3333, 0.3333, 0.5123], ["C", 0.5, 0.6667, 0.5123], ["C", 0.5, 0.1667, 0.5123], ["C", 0.6667, 0.5, 0.5123], ["C", 0.8333, 0.8333, 0.5123], ["C", 0.6667, 1.0, 0.5123], ["C", 0.8333, 0.3333, 0.5123], ["C", 0.0, 0.6667, 0.5123], ["C", 0.0, 0.1667, 0.5123], ["Si", 0.1667, 0.5, 0.4723], ["Si", 0.3333, 0.8333, 0.4723], ["Si", 0.1667, 1.0, 0.4723], ["Si", 0.3333, 0.3333, 0.4723], ["Si", 0.5, 0.6667, 0.4723], ["Si", 0.5, 0.1667, 0.4723], ["Si", 0.6667, 0.5, 0.4723], ["Si", 0.8333, 0.8333, 0.4723], ["Si", 0.6667, 1.0, 0.4723], ["Si", 0.8333, 0.3333, 0.4723], ["Si", 0.0, 0.6667, 0.4723], ["Si", 0.0, 0.1667, 0.4723], ["C", 0.1667, 0.6667, 0.459], ["C", 0.3333, 0.0, 0.459], ["C", 0.1667, 0.1667, 0.459], ["C", 0.3333, 0.5, 0.459], ["C", 0.5, 0.8333, 0.459], ["C", 0.5, 0.3333, 0.459], ["C", 0.6667, 0.6667, 0.459], ["C", 0.8333, 0.0, 0.459], ["C", 0.6667, 0.1667, 0.459], ["C", 0.8333, 0.5, 0.459], ["C", 0.0, 0.8333, 0.459], ["C", 0.0, 0.3333, 0.459], ["Si", 0.1667, 0.6667, 0.4191], ["Si", 0.3333, 0.0, 0.4191], ["Si", 0.1667, 0.1667, 0.4191], ["Si", 0.3333, 0.5, 0.4191], ["Si", 0.5, 0.8333, 0.4191], ["Si", 0.5, 0.3333, 0.4191], ["Si", 0.6667, 0.6667, 0.4191], ["Si", 0.8333, 0.0, 0.4191], ["Si", 0.6667, 0.1667, 0.4191], ["Si", 0.8333, 0.5, 0.4191], ["Si", 0.0, 0.8333, 0.4191], ["Si", 0.0, 0.3333, 0.4191], ["C", 1.0, 0.5, 0.406], ["C", 0.1667, 0.8333, 0.406], ["C", 0.0, 0.0, 0.406], ["C", 0.1667, 0.3333, 0.406], ["C", 0.3333, 0.6667, 0.406], ["C", 0.3333, 0.1667, 0.406], ["C", 0.5, 0.5, 0.406], ["C", 0.6667, 0.8333, 0.406], ["C", 0.5, 1.0, 0.406], ["C", 0.6667, 0.3333, 0.406], ["C", 0.8333, 0.6667, 0.406], ["C", 0.8333, 0.1667, 0.406], ["Si", 1.0, 0.5, 0.366], ["Si", 0.1667, 0.8333, 0.366], ["Si", 0.0, 0.0, 0.366], ["Si", 0.1667, 0.3333, 0.366], ["Si", 0.3333, 0.6667, 0.366], ["Si", 0.3333, 0.1667, 0.366], ["Si", 0.5, 0.5, 0.366], ["Si", 0.6667, 0.8333, 0.366], ["Si", 0.5, 1.0, 0.366], ["Si", 0.6667, 0.3333, 0.366], ["Si", 0.8333, 0.6667, 0.366], ["Si", 0.8333, 0.1667, 0.366], ["C", 0.1667, 0.6667, 0.3527], ["C", 0.3333, 0.0, 0.3527], ["C", 0.1667, 0.1667, 0.3527], ["C", 0.3333, 0.5, 0.3527], ["C", 0.5, 0.8333, 0.3527], ["C", 0.5, 0.3333, 0.3527], ["C", 0.6667, 0.6667, 0.3527], ["C", 0.8333, 0.0, 0.3527], ["C", 0.6667, 0.1667, 0.3527], ["C", 0.8333, 0.5, 0.3527], ["C", 0.0, 0.8333, 0.3527], ["C", 0.0, 0.3333, 0.3527], ["H", 0.1667, 0.6667, 0.3301], ["H", 0.3333, 0.0, 0.3301], ["H", 0.1667, 0.1667, 0.3301], ["H", 0.3333, 0.5, 0.3301], ["H", 0.5, 0.8333, 0.3301], ["H", 0.5, 0.3333, 0.3301], ["H", 0.6667, 0.6667, 0.3301], ["H", 0.8333, 0.0, 0.3301], ["H", 0.6667, 0.1667, 0.3301], ["H", 0.8333, 0.5, 0.3301], ["H", 0.0, 0.8333, 0.3301], ["H", 0.0, 0.3333, 0.3301], ["Si", 0.9959, 0.5001, 0.0025], ["Si", 0.1679, 0.825, 0.9991], ["Si", 0.004, 0.0024, 0.9998], ["Si", 0.1657, 0.3379, 0.9989], ["Si", 0.3397, 0.6682, 0.0009], ["Si", 0.3365, 0.1684, 0.9999], ["Si", 0.5008, 0.5051, 0.0008], ["Si", 0.6673, 0.8357, 0.0012], ["Si", 0.502, 0.007, 0.0001], ["Si", 0.6635, 0.3318, 0.0006], ["Si", 0.832, 0.6695, 0.0004], ["Si", 0.8363, 0.1732, 0.9991], ["C", 0.1693, 0.6638, 0.0133], ["C", 0.3302, 0.9972, 0.0124], ["C", 0.1694, 0.1705, 0.0119], ["C", 0.3339, 0.5008, 0.0135], ["C", 0.5017, 0.8388, 0.0131], ["C", 0.4999, 0.337, 0.0132], ["C", 0.6675, 0.6697, 0.014], ["C", 0.8355, 0.003, 0.0119], ["C", 0.6686, 0.1687, 0.0136], ["C", 0.829, 0.5009, 0.0134], ["C", 0.0036, 0.833, 0.0121], ["C", 0.0, 0.3356, 0.0138], ["Si", 0.1676, 0.6663, 0.0536], ["Si", 0.3322, 0.999, 0.053], ["Si", 0.1674, 0.1676, 0.0527], ["Si", 0.333, 0.4997, 0.0534], ["Si", 0.5003, 0.8347, 0.0534], ["Si", 0.4998, 0.3342, 0.0533], ["Si", 0.6669, 0.667, 0.0537], ["Si", 0.8336, 0.0008, 0.0529], ["Si", 0.6673, 0.1669, 0.0533], ["Si", 0.8318, 0.4998, 0.0536], ["Si", 0.0012, 0.8335, 0.0529], ["Si", 0.9999, 0.3336, 0.0535], ["C", 0.1667, 0.5, 0.0663], ["C", 0.3333, 0.8333, 0.0663], ["C", 0.1667, 1.0, 0.0663], ["C", 0.3333, 0.3333, 0.0663], ["C", 0.5, 0.6667, 0.0663], ["C", 0.5, 0.1667, 0.0663], ["C", 0.6667, 0.5, 0.0663], ["C", 0.8333, 0.8333, 0.0663], ["C", 0.6667, 1.0, 0.0663], ["C", 0.8333, 0.3333, 0.0663], ["C", 0.0, 0.6667, 0.0663], ["C", 0.0, 0.1667, 0.0663], ["Si", 0.1667, 0.5, 0.1063], ["Si", 0.3333, 0.8333, 0.1063], ["Si", 0.1667, 1.0, 0.1063], ["Si", 0.3333, 0.3333, 0.1063], ["Si", 0.5, 0.6667, 0.1063], ["Si", 0.5, 0.1667, 0.1063], ["Si", 0.6667, 0.5, 0.1063], ["Si", 0.8333, 0.8333, 0.1063], ["Si", 0.6667, 1.0, 0.1063], ["Si", 0.8333, 0.3333, 0.1063], ["Si", 0.0, 0.6667, 0.1063], ["Si", 0.0, 0.1667, 0.1063], ["C", 0.1667, 0.6667, 0.1196], ["C", 0.3333, 0.0, 0.1196], ["C", 0.1667, 0.1667, 0.1196], ["C", 0.3333, 0.5, 0.1196], ["C", 0.5, 0.8333, 0.1196], ["C", 0.5, 0.3333, 0.1196], ["C", 0.6667, 0.6667, 0.1196], ["C", 0.8333, 0.0, 0.1196], ["C", 0.6667, 0.1667, 0.1196], ["C", 0.8333, 0.5, 0.1196], ["C", 0.0, 0.8333, 0.1196], ["C", 0.0, 0.3333, 0.1196], ["Si", 0.1667, 0.6667, 0.1595], ["Si", 0.3333, 0.0, 0.1595], ["Si", 0.1667, 0.1667, 0.1595], ["Si", 0.3333, 0.5, 0.1595], ["Si", 0.5, 0.8333, 0.1595], ["Si", 0.5, 0.3333, 0.1595], ["Si", 0.6667, 0.6667, 0.1595], ["Si", 0.8333, 0.0, 0.1595], ["Si", 0.6667, 0.1667, 0.1595], ["Si", 0.8333, 0.5, 0.1595], ["Si", 0.0, 0.8333, 0.1595], ["Si", 0.0, 0.3333, 0.1595], ["C", 1.0, 0.5, 0.1727], ["C", 0.1667, 0.8333, 0.1727], ["C", 0.0, 0.0, 0.1727], ["C", 0.1667, 0.3333, 0.1727], ["C", 0.3333, 0.6667, 0.1727], ["C", 0.3333, 0.1667, 0.1727], ["C", 0.5, 0.5, 0.1727], ["C", 0.6667, 0.8333, 0.1727], ["C", 0.5, 1.0, 0.1727], ["C", 0.6667, 0.3333, 0.1727], ["C", 0.8333, 0.6667, 0.1727], ["C", 0.8333, 0.1667, 0.1727], ["Si", 1.0, 0.5, 0.2127], ["Si", 0.1667, 0.8333, 0.2127], ["Si", 0.0, 0.0, 0.2127], ["Si", 0.1667, 0.3333, 0.2127], ["Si", 0.3333, 0.6667, 0.2127], ["Si", 0.3333, 0.1667, 0.2127], ["Si", 0.5, 0.5, 0.2127], ["Si", 0.6667, 0.8333, 0.2127], ["Si", 0.5, 1.0, 0.2127], ["Si", 0.6667, 0.3333, 0.2127], ["Si", 0.8333, 0.6667, 0.2127], ["Si", 0.8333, 0.1667, 0.2127], ["C", 0.1667, 0.6667, 0.226], ["C", 0.3333, 0.0, 0.226], ["C", 0.1667, 0.1667, 0.226], ["C", 0.3333, 0.5, 0.226], ["C", 0.5, 0.8333, 0.226], ["C", 0.5, 0.3333, 0.226], ["C", 0.6667, 0.6667, 0.226], ["C", 0.8333, 0.0, 0.226], ["C", 0.6667, 0.1667, 0.226], ["C", 0.8333, 0.5, 0.226], ["C", 0.0, 0.8333, 0.226], ["C", 0.0, 0.3333, 0.226], ["H", 0.1667, 0.6667, 0.2486], ["H", 0.3333, 0.0, 0.2486], ["H", 0.1667, 0.1667, 0.2486], ["H", 0.3333, 0.5, 0.2486], ["H", 0.5, 0.8333, 0.2486], ["H", 0.5, 0.3333, 0.2486], ["H", 0.6667, 0.6667, 0.2486], ["H", 0.8333, 0.0, 0.2486], ["H", 0.6667, 0.1667, 0.2486], ["H", 0.8333, 0.5, 0.2486], ["H", 0.0, 0.8333, 0.2486], ["H", 0.0, 0.3333, 0.2486], ["O", 0.6194, 0.2941, 0.6161], ["O", 0.4928, 0.5594, 0.6908], ["O", 0.1595, 0.1796, 0.7383], ["O", 0.355, 0.7212, 0.6113], ["O", 0.7158, 0.5819, 0.9173], ["O", 0.5226, 0.6812, 0.9217], ["O", 0.3212, 0.243, 0.6949], ["P", 0.5041, 0.1731, 0.951], ["O", 0.8613, 0.1645, 0.6131], ["O", 0.9052, 0.0029, 0.731], ["O", 0.7218, 0.5403, 0.6935], ["O", 0.006, 0.0011, 0.9657], ["P", 0.0298, 0.0065, 0.9326], ["O", 0.2538, 0.565, 0.6932], ["O", 0.9766, 0.5123, 0.9677], ["O", 0.2422, 0.9904, 0.7558], ["O", 0.09, 0.7191, 0.7778], ["P", 0.5096, 0.676, 0.9528], ["O", 0.5568, 0.6319, 0.8031], ["P", 0.381, 0.5875, 0.7083], ["O", 0.5185, 0.1061, 0.7575], ["O", 0.8587, 0.8821, 0.8442], ["O", 0.9057, 0.1788, 0.8692], ["Hf", 0.7116, 0.9789, 0.8551], ["O", 0.9985, 0.1259, 0.9226], ["P", 0.3822, 0.0912, 0.7444], ["O", 0.6728, 0.1568, 0.8664], ["O", 0.1886, 0.9889, 0.6725], ["O", 0.6279, 0.8323, 0.6117], ["O", 0.3741, 0.4278, 0.8352], ["P", 0.6669, 0.6055, 0.7849], ["O", 0.6014, 0.9279, 0.8955], ["O", 0.4703, 0.7153, 0.727], ["O", 0.7648, 0.1928, 0.772], ["O", 0.1624, 0.0113, 0.9238], ["O", 0.0546, 0.8391, 0.8235], ["O", 0.9975, 0.669, 0.6578], ["O", 0.3962, 0.0657, 0.7101], ["O", 0.9964, 0.0265, 0.6125], ["O", 0.6456, 0.46, 0.7855], ["O", 0.8164, 0.7224, 0.8014], ["P", 0.997, 0.1603, 0.7392], ["O", 0.7154, 0.2956, 0.7259], ["O", 0.6395, 0.3093, 0.9661], ["O", 0.4548, 0.1493, 0.6602], ["O", 0.9971, 0.1602, 0.6581], ["Hf", 0.686, 0.8553, 0.7373], ["O", 0.8506, 0.1974, 0.965], ["O", 0.4156, 0.2591, 0.7429], ["O", 0.3378, 0.4406, 0.7291], ["O", 0.5053, 0.5376, 0.9656], ["P", 0.4973, 0.8436, 0.6266], ["P", 0.1178, 0.746, 0.8075], ["O", 0.3733, 0.5298, 0.6389], ["P", 0.8878, 0.7742, 0.8306], ["P", 0.077, 0.6357, 0.9459], ["O", 0.7278, 0.7883, 0.6986], ["P", 0.307, 0.2881, 0.7265], ["O", 0.3482, 0.6908, 0.8876], ["O", 0.5017, 0.8482, 0.657], ["O", 0.0589, 0.647, 0.8784], ["O", 0.3678, 0.1728, 0.9657], ["O", 0.3738, 0.6761, 0.9657], ["P", 0.4828, 0.2501, 0.6346], ["O", 0.0355, 0.5958, 0.8249], ["P", 0.9628, 0.5735, 0.8551], ["O", 0.1677, 0.7782, 0.964], ["O", 0.8506, 0.6345, 0.8491], ["O", 0.1372, 0.8071, 0.6127], ["O", 0.8674, 0.3203, 0.906], ["O", 0.8664, 0.6707, 0.6123], ["O", 0.1325, 0.2982, 0.6131], ["O", 0.1549, 0.3481, 0.9651], ["O", 0.4424, 0.8263, 0.7798], ["O", 0.6625, 0.0309, 0.7291], ["P", 0.8234, 0.0978, 0.7868], ["O", 0.9813, 0.1656, 0.7735], ["O", 0.645, 0.8118, 0.9661], ["O", 0.8285, 0.6809, 0.9659], ["O", 0.5033, 0.0354, 0.9656], ["O", 0.1367, 0.5581, 0.9297], ["P", 0.0017, 0.6708, 0.6276], ["O", 0.6529, 0.6487, 0.6522], ["P", 0.5095, 0.5312, 0.6389], ["O", 0.4937, 0.3804, 0.6505], ["O", 0.6846, 0.6827, 0.7569], ["O", 0.3044, 0.4434, 0.7852], ["O", 0.8694, 0.4042, 0.856], ["O", 0.9812, 0.6755, 0.9277], ["O", 0.824, 0.1124, 0.8178], ["P", 0.4129, 0.8062, 0.81], ["O", 0.8874, 0.8513, 0.9244], ["O", 0.9943, 0.2774, 0.7241], ["O", 0.5333, 0.907, 0.8303], ["O", 0.6006, 0.7483, 0.8674], ["O", 0.0022, 0.5337, 0.6128], ["P", 0.3232, 0.0975, 0.6848], ["O", 0.2769, 0.8284, 0.8192], ["O", 0.5075, 0.1766, 0.9207], ["O", 0.5587, 0.5173, 0.6085], ["O", 0.7392, 0.9423, 0.7773], ["Hf", 0.9973, 0.3051, 0.9356], ["P", 0.6802, 0.1685, 0.7426], ["P", 0.5055, 0.7648, 0.8896], ["O", 0.3503, 0.6446, 0.8207], ["P", 0.8402, 0.6898, 0.9326], ["O", 0.3516, 0.1814, 0.614], ["P", 0.8258, 0.2615, 0.8752], ["P", 0.997, 0.1622, 0.6278], ["O", 0.5098, 0.9855, 0.612], ["P", 0.3874, 0.521, 0.8109], ["P", 0.6668, 0.6371, 0.6874]]}, "structure_after_r2scan": {"lattice_angstrom": [[9.228, 5.328, 0.0], [-9.228, 5.328, 0.0], [0.0, 0.0, 47.36]], "sites_fractional": [["Si", 0.9985, 0.5026, 0.5785], ["Si", 0.1614, 0.8289, 0.5787], ["Si", 0.9973, 0.0007, 0.5781], ["Si", 0.1619, 0.3293, 0.5793], ["Si", 0.3342, 0.6729, 0.578], ["Si", 0.3335, 0.1665, 0.5784], ["Si", 0.5047, 0.5041, 0.5774], ["Si", 0.6611, 0.8339, 0.5776], ["Si", 0.4999, 0.9963, 0.5776], ["Si", 0.6591, 0.328, 0.5797], ["Si", 0.8349, 0.6671, 0.5786], ["Si", 0.8358, 0.1659, 0.5789], ["C", 0.1654, 0.6661, 0.5648], ["C", 0.3316, 0.9981, 0.5667], ["C", 0.1677, 0.1663, 0.5655], ["C", 0.3321, 0.5002, 0.5676], ["C", 0.4985, 0.8333, 0.5629], ["C", 0.4982, 0.3328, 0.5652], ["C", 0.6699, 0.6709, 0.5652], ["C", 0.8306, 0.9989, 0.5649], ["C", 0.6672, 0.1665, 0.5667], ["C", 0.8272, 0.4955, 0.5661], ["C", 0.9991, 0.835, 0.5653], ["C", 0.9993, 0.3355, 0.5658], ["Si", 0.1666, 0.6666, 0.5253], ["Si", 0.3323, 0.9989, 0.5258], ["Si", 0.1671, 0.1665, 0.5255], ["Si", 0.3325, 0.4997, 0.5261], ["Si", 0.4998, 0.8334, 0.5244], ["Si", 0.4999, 0.3332, 0.5253], ["Si", 0.6682, 0.6682, 0.5253], ["Si", 0.8324, 0.9994, 0.5253], ["Si", 0.6674, 0.167, 0.5258], ["Si", 0.8314, 0.4983, 0.5258], ["Si", 0.9997, 0.8338, 0.5255], ["Si", 0.9998, 0.334, 0.5257], ["C", 0.1667, 0.5, 0.5123], ["C", 0.3333, 0.8333, 0.5123], ["C", 0.1667, 1.0, 0.5123], ["C", 0.3333, 0.3333, 0.5123], ["C", 0.5, 0.6667, 0.5123], ["C", 0.5, 0.1667, 0.5123], ["C", 0.6667, 0.5, 0.5123], ["C", 0.8333, 0.8333, 0.5123], ["C", 0.6667, 1.0, 0.5123], ["C", 0.8333, 0.3333, 0.5123], ["C", 0.0, 0.6667, 0.5123], ["C", 0.0, 0.1667, 0.5123], ["Si", 0.1667, 0.5, 0.4723], ["Si", 0.3333, 0.8333, 0.4723], ["Si", 0.1667, 1.0, 0.4723], ["Si", 0.3333, 0.3333, 0.4723], ["Si", 0.5, 0.6667, 0.4723], ["Si", 0.5, 0.1667, 0.4723], ["Si", 0.6667, 0.5, 0.4723], ["Si", 0.8333, 0.8333, 0.4723], ["Si", 0.6667, 1.0, 0.4723], ["Si", 0.8333, 0.3333, 0.4723], ["Si", 0.0, 0.6667, 0.4723], ["Si", 0.0, 0.1667, 0.4723], ["C", 0.1667, 0.6667, 0.459], ["C", 0.3333, 0.0, 0.459], ["C", 0.1667, 0.1667, 0.459], ["C", 0.3333, 0.5, 0.459], ["C", 0.5, 0.8333, 0.459], ["C", 0.5, 0.3333, 0.459], ["C", 0.6667, 0.6667, 0.459], ["C", 0.8333, 0.0, 0.459], ["C", 0.6667, 0.1667, 0.459], ["C", 0.8333, 0.5, 0.459], ["C", 0.0, 0.8333, 0.459], ["C", 0.0, 0.3333, 0.459], ["Si", 0.1667, 0.6667, 0.4191], ["Si", 0.3333, 0.0, 0.4191], ["Si", 0.1667, 0.1667, 0.4191], ["Si", 0.3333, 0.5, 0.4191], ["Si", 0.5, 0.8333, 0.4191], ["Si", 0.5, 0.3333, 0.4191], ["Si", 0.6667, 0.6667, 0.4191], ["Si", 0.8333, 0.0, 0.4191], ["Si", 0.6667, 0.1667, 0.4191], ["Si", 0.8333, 0.5, 0.4191], ["Si", 0.0, 0.8333, 0.4191], ["Si", 0.0, 0.3333, 0.4191], ["C", 1.0, 0.5, 0.406], ["C", 0.1667, 0.8333, 0.406], ["C", 0.0, 0.0, 0.406], ["C", 0.1667, 0.3333, 0.406], ["C", 0.3333, 0.6667, 0.406], ["C", 0.3333, 0.1667, 0.406], ["C", 0.5, 0.5, 0.406], ["C", 0.6667, 0.8333, 0.406], ["C", 0.5, 1.0, 0.406], ["C", 0.6667, 0.3333, 0.406], ["C", 0.8333, 0.6667, 0.406], ["C", 0.8333, 0.1667, 0.406], ["Si", 1.0, 0.5, 0.366], ["Si", 0.1667, 0.8333, 0.366], ["Si", 0.0, 0.0, 0.366], ["Si", 0.1667, 0.3333, 0.366], ["Si", 0.3333, 0.6667, 0.366], ["Si", 0.3333, 0.1667, 0.366], ["Si", 0.5, 0.5, 0.366], ["Si", 0.6667, 0.8333, 0.366], ["Si", 0.5, 1.0, 0.366], ["Si", 0.6667, 0.3333, 0.366], ["Si", 0.8333, 0.6667, 0.366], ["Si", 0.8333, 0.1667, 0.366], ["C", 0.1667, 0.6667, 0.3527], ["C", 0.3333, 0.0, 0.3527], ["C", 0.1667, 0.1667, 0.3527], ["C", 0.3333, 0.5, 0.3527], ["C", 0.5, 0.8333, 0.3527], ["C", 0.5, 0.3333, 0.3527], ["C", 0.6667, 0.6667, 0.3527], ["C", 0.8333, 0.0, 0.3527], ["C", 0.6667, 0.1667, 0.3527], ["C", 0.8333, 0.5, 0.3527], ["C", 0.0, 0.8333, 0.3527], ["C", 0.0, 0.3333, 0.3527], ["H", 0.1667, 0.6667, 0.3301], ["H", 0.3333, 0.0, 0.3301], ["H", 0.1667, 0.1667, 0.3301], ["H", 0.3333, 0.5, 0.3301], ["H", 0.5, 0.8333, 0.3301], ["H", 0.5, 0.3333, 0.3301], ["H", 0.6667, 0.6667, 0.3301], ["H", 0.8333, 0.0, 0.3301], ["H", 0.6667, 0.1667, 0.3301], ["H", 0.8333, 0.5, 0.3301], ["H", 0.0, 0.8333, 0.3301], ["H", 0.0, 0.3333, 0.3301], ["Si", 0.9962, 0.4985, 0.0022], ["Si", 0.1678, 0.8232, 0.9988], ["Si", 0.0041, 0.9998, 0.9996], ["Si", 0.1657, 0.3357, 0.9989], ["Si", 0.3396, 0.6661, 0.0008], ["Si", 0.3366, 0.1668, 0.9997], ["Si", 0.5007, 0.5026, 0.0009], ["Si", 0.6671, 0.8334, 0.0009], ["Si", 0.5021, 0.0052, 1.0], ["Si", 0.664, 0.3303, 0.0005], ["Si", 0.833, 0.6679, 0.0002], ["Si", 0.8367, 0.1713, 0.9988], ["C", 0.1695, 0.6624, 0.0134], ["C", 0.3303, 0.9956, 0.0124], ["C", 0.1694, 0.1683, 0.012], ["C", 0.334, 0.499, 0.0137], ["C", 0.5019, 0.8375, 0.0132], ["C", 0.5001, 0.3353, 0.0133], ["C", 0.6682, 0.6679, 0.0139], ["C", 0.8356, 0.001, 0.0118], ["C", 0.669, 0.1672, 0.0137], ["C", 0.8294, 0.4995, 0.0134], ["C", 0.0037, 0.8315, 0.0123], ["C", 0.0001, 0.3343, 0.0139], ["Si", 0.1676, 0.6659, 0.0534], ["Si", 0.3319, 0.9985, 0.0527], ["Si", 0.1675, 0.1672, 0.0525], ["Si", 0.3328, 0.4992, 0.0533], ["Si", 0.5004, 0.8346, 0.0532], ["Si", 0.4998, 0.334, 0.0532], ["Si", 0.667, 0.6667, 0.0535], ["Si", 0.8335, 0.0003, 0.0526], ["Si", 0.6675, 0.1667, 0.0531], ["Si", 0.8316, 0.4993, 0.0533], ["Si", 0.0012, 0.8331, 0.0527], ["Si", 0.9999, 0.3333, 0.0532], ["C", 0.1667, 0.5, 0.0663], ["C", 0.3333, 0.8333, 0.0663], ["C", 0.1667, 1.0, 0.0663], ["C", 0.3333, 0.3333, 0.0663], ["C", 0.5, 0.6667, 0.0663], ["C", 0.5, 0.1667, 0.0663], ["C", 0.6667, 0.5, 0.0663], ["C", 0.8333, 0.8333, 0.0663], ["C", 0.6667, 1.0, 0.0663], ["C", 0.8333, 0.3333, 0.0663], ["C", 0.0, 0.6667, 0.0663], ["C", 0.0, 0.1667, 0.0663], ["Si", 0.1667, 0.5, 0.1063], ["Si", 0.3333, 0.8333, 0.1063], ["Si", 0.1667, 1.0, 0.1063], ["Si", 0.3333, 0.3333, 0.1063], ["Si", 0.5, 0.6667, 0.1063], ["Si", 0.5, 0.1667, 0.1063], ["Si", 0.6667, 0.5, 0.1063], ["Si", 0.8333, 0.8333, 0.1063], ["Si", 0.6667, 1.0, 0.1063], ["Si", 0.8333, 0.3333, 0.1063], ["Si", 0.0, 0.6667, 0.1063], ["Si", 0.0, 0.1667, 0.1063], ["C", 0.1667, 0.6667, 0.1196], ["C", 0.3333, 0.0, 0.1196], ["C", 0.1667, 0.1667, 0.1196], ["C", 0.3333, 0.5, 0.1196], ["C", 0.5, 0.8333, 0.1196], ["C", 0.5, 0.3333, 0.1196], ["C", 0.6667, 0.6667, 0.1196], ["C", 0.8333, 0.0, 0.1196], ["C", 0.6667, 0.1667, 0.1196], ["C", 0.8333, 0.5, 0.1196], ["C", 0.0, 0.8333, 0.1196], ["C", 0.0, 0.3333, 0.1196], ["Si", 0.1667, 0.6667, 0.1595], ["Si", 0.3333, 0.0, 0.1595], ["Si", 0.1667, 0.1667, 0.1595], ["Si", 0.3333, 0.5, 0.1595], ["Si", 0.5, 0.8333, 0.1595], ["Si", 0.5, 0.3333, 0.1595], ["Si", 0.6667, 0.6667, 0.1595], ["Si", 0.8333, 0.0, 0.1595], ["Si", 0.6667, 0.1667, 0.1595], ["Si", 0.8333, 0.5, 0.1595], ["Si", 0.0, 0.8333, 0.1595], ["Si", 0.0, 0.3333, 0.1595], ["C", 1.0, 0.5, 0.1727], ["C", 0.1667, 0.8333, 0.1727], ["C", 0.0, 0.0, 0.1727], ["C", 0.1667, 0.3333, 0.1727], ["C", 0.3333, 0.6667, 0.1727], ["C", 0.3333, 0.1667, 0.1727], ["C", 0.5, 0.5, 0.1727], ["C", 0.6667, 0.8333, 0.1727], ["C", 0.5, 1.0, 0.1727], ["C", 0.6667, 0.3333, 0.1727], ["C", 0.8333, 0.6667, 0.1727], ["C", 0.8333, 0.1667, 0.1727], ["Si", 1.0, 0.5, 0.2127], ["Si", 0.1667, 0.8333, 0.2127], ["Si", 0.0, 0.0, 0.2127], ["Si", 0.1667, 0.3333, 0.2127], ["Si", 0.3333, 0.6667, 0.2127], ["Si", 0.3333, 0.1667, 0.2127], ["Si", 0.5, 0.5, 0.2127], ["Si", 0.6667, 0.8333, 0.2127], ["Si", 0.5, 1.0, 0.2127], ["Si", 0.6667, 0.3333, 0.2127], ["Si", 0.8333, 0.6667, 0.2127], ["Si", 0.8333, 0.1667, 0.2127], ["C", 0.1667, 0.6667, 0.226], ["C", 0.3333, 0.0, 0.226], ["C", 0.1667, 0.1667, 0.226], ["C", 0.3333, 0.5, 0.226], ["C", 0.5, 0.8333, 0.226], ["C", 0.5, 0.3333, 0.226], ["C", 0.6667, 0.6667, 0.226], ["C", 0.8333, 0.0, 0.226], ["C", 0.6667, 0.1667, 0.226], ["C", 0.8333, 0.5, 0.226], ["C", 0.0, 0.8333, 0.226], ["C", 0.0, 0.3333, 0.226], ["H", 0.1667, 0.6667, 0.2486], ["H", 0.3333, 0.0, 0.2486], ["H", 0.1667, 0.1667, 0.2486], ["H", 0.3333, 0.5, 0.2486], ["H", 0.5, 0.8333, 0.2486], ["H", 0.5, 0.3333, 0.2486], ["H", 0.6667, 0.6667, 0.2486], ["H", 0.8333, 0.0, 0.2486], ["H", 0.6667, 0.1667, 0.2486], ["H", 0.8333, 0.5, 0.2486], ["H", 0.0, 0.8333, 0.2486], ["H", 0.0, 0.3333, 0.2486], ["O", 0.6224, 0.2966, 0.6156], ["O", 0.4548, 0.4982, 0.6948], ["O", 0.1248, 0.0881, 0.7335], ["O", 0.3561, 0.7167, 0.6116], ["O", 0.7161, 0.5758, 0.9181], ["O", 0.5189, 0.6721, 0.9217], ["O", 0.3033, 0.1904, 0.6934], ["P", 0.5054, 0.1711, 0.9508], ["O", 0.8588, 0.1608, 0.6133], ["O", 0.8602, 0.9081, 0.7371], ["O", 0.7058, 0.5267, 0.6956], ["O", 0.0091, 0.9947, 0.9657], ["P", 0.0337, 0.0003, 0.9324], ["O", 0.2201, 0.5123, 0.6929], ["O", 0.9769, 0.5116, 0.9676], ["O", 0.26, 0.9428, 0.7533], ["O", 0.0826, 0.6786, 0.7764], ["P", 0.508, 0.6701, 0.9528], ["O", 0.5577, 0.5749, 0.8162], ["P", 0.3336, 0.5215, 0.7109], ["O", 0.5341, 0.1089, 0.7591], ["O", 0.8557, 0.8429, 0.8442], ["O", 0.9224, 0.1607, 0.8695], ["Hf", 0.7272, 0.9625, 0.8529], ["O", 0.0038, 0.1205, 0.9231], ["P", 0.3932, 0.0657, 0.7439], ["O", 0.6875, 0.1361, 0.8642], ["O", 0.221, 0.9431, 0.6704], ["O", 0.6283, 0.8318, 0.6119], ["O", 0.3298, 0.414, 0.8455], ["P", 0.6444, 0.5509, 0.7916], ["O", 0.6846, 0.9408, 0.9008], ["O", 0.4118, 0.6355, 0.7327], ["O", 0.7725, 0.1596, 0.7738], ["O", 0.1659, 0.0035, 0.9243], ["O", 0.0596, 0.8138, 0.8208], ["O", 0.9924, 0.6603, 0.6581], ["O", 0.4246, 0.0552, 0.7095], ["O", 0.9933, 0.0213, 0.6125], ["O", 0.6316, 0.4092, 0.7896], ["O", 0.8105, 0.673, 0.8027], ["P", 0.9613, 0.0676, 0.7382], ["O", 0.7392, 0.2633, 0.7259], ["O", 0.6402, 0.3074, 0.9662], ["O", 0.4731, 0.145, 0.6592], ["O", 0.9956, 0.1519, 0.6581], ["Hf", 0.622, 0.7917, 0.7467], ["O", 0.8514, 0.1933, 0.965], ["O", 0.3886, 0.2166, 0.7427], ["O", 0.2692, 0.3597, 0.7282], ["O", 0.5044, 0.5326, 0.9659], ["P", 0.4969, 0.8415, 0.6269], ["P", 0.1273, 0.7228, 0.805], ["O", 0.3489, 0.5064, 0.6399], ["P", 0.8938, 0.7417, 0.8299], ["P", 0.0804, 0.6327, 0.9455], ["O", 0.6603, 0.7448, 0.7052], ["P", 0.2677, 0.2197, 0.7249], ["O", 0.3995, 0.8063, 0.9027], ["O", 0.4988, 0.8444, 0.6572], ["O", 0.0759, 0.6124, 0.8797], ["O", 0.3695, 0.1718, 0.9656], ["O", 0.3735, 0.6716, 0.966], ["P", 0.4854, 0.2441, 0.6346], ["O", 0.0657, 0.5838, 0.8257], ["P", 0.986, 0.5525, 0.855], ["O", 0.1672, 0.7755, 0.964], ["O", 0.8745, 0.6137, 0.8504], ["O", 0.1336, 0.8019, 0.613], ["O", 0.8718, 0.303, 0.9044], ["O", 0.8627, 0.6667, 0.6128], ["O", 0.1285, 0.292, 0.613], ["O", 0.1552, 0.344, 0.9653], ["O", 0.46, 0.7893, 0.7774], ["O", 0.6439, 0.9866, 0.7338], ["P", 0.8314, 0.0638, 0.7879], ["O", 0.9788, 0.1121, 0.772], ["O", 0.6432, 0.8066, 0.966], ["O", 0.8342, 0.6789, 0.9658], ["O", 0.5038, 0.0338, 0.9657], ["O", 0.1418, 0.5537, 0.9306], ["P", 0.9981, 0.6653, 0.628], ["O", 0.6208, 0.6333, 0.6569], ["P", 0.489, 0.5168, 0.641], ["O", 0.4823, 0.3667, 0.6504], ["O", 0.6328, 0.6252, 0.765], ["O", 0.3197, 0.4243, 0.7905], ["O", 0.8877, 0.3826, 0.8541], ["O", 0.9835, 0.6695, 0.927], ["O", 0.8537, 0.0959, 0.8187], ["P", 0.4287, 0.7888, 0.8081], ["O", 0.891, 0.8461, 0.9243], ["O", 0.9506, 0.1749, 0.7211], ["O", 0.552, 0.905, 0.8256], ["O", 0.5597, 0.7538, 0.8678], ["O", 0.9989, 0.5294, 0.6128], ["P", 0.3396, 0.0659, 0.684], ["O", 0.2929, 0.8187, 0.8126], ["O", 0.5121, 0.1758, 0.9206], ["O", 0.5506, 0.5217, 0.6104], ["O", 0.7325, 0.9048, 0.7832], ["Hf", 0.998, 0.2962, 0.9351], ["P", 0.6895, 0.1391, 0.7441], ["P", 0.5342, 0.8092, 0.8958], ["O", 0.3642, 0.6381, 0.8221], ["P", 0.8433, 0.685, 0.9323], ["O", 0.353, 0.1725, 0.614], ["P", 0.8407, 0.2414, 0.8736], ["P", 0.994, 0.1569, 0.6279], ["O", 0.5078, 0.9826, 0.6122], ["P", 0.3777, 0.4895, 0.8184], ["P", 0.628, 0.6045, 0.6922]]}, "definitions": "The barrier for holes is the channel's valence edge less the insulator's, and that for electrons is the insulator's conduction edge less the channel's. By our own rule, the glass's valence edge passes over one filled level for every 20 anions, which in oxides usually puts it 0.2 to 0.7 eV under the highest, and with nitrogen can put it further. Its conduction edge passes over up to as many empty levels that are spread over fewer than ten atoms.", "run_times": ["r²SCAN and HSE06 on the channel's crystal (8 atoms): 8 s on 16 vCPUs (Intel Xeon).", "melt, quench and vibrations of the glass with PET-MAD, 6 runs (107 atoms): 2,508 to 2,619 s each on 4 vCPUs (AMD EPYC).", "r²SCAN relaxation of the glass in the DFT code, 6 runs (107 atoms): 429 to 899 s each on 16 vCPUs (AMD EPYC, Intel Xeon).", "levels of the glass in the DFT code, once with HSE06 and twice with dielectric-dependent PBE0, 6 runs (107 atoms): 278 to 500 s each on 16 vCPUs (AMD EPYC, Intel Xeon).", "melt and quench of the insulator on the channel with PET-MAD, 10 runs (280 atoms): 971 to 2,320 s each on 16 vCPUs (AMD EPYC).", "r²SCAN relaxation of the stack in the DFT code, 10 runs (376 atoms): 467 to 930 s each on 16 vCPUs (Intel Xeon)."]}